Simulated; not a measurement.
{"formula": "K2ReH9", "space_group": "P-62m", "property": "Seebeck coefficient against doping and temperature", "of": {"carriers": "electrons"}, "method": {"name": "Boltzmann equation at a constant relaxation time, on HSE06's bands with spin–orbit coupling, as our own script fitted them to its levels and r²SCAN's", "program": "The DFT code and BoltzTraP2 26.3.1", "known_error": "In our only tests with gaps over 1 eV in r²SCAN, on three oxides and TiCoSb, whose gaps reach 2.2 eV, it fell short of all 14 measured coefficients, typically by a third. Our checks add no k-points between the lines that a note describes, so a value can occasionally be off by several times what they show, above all where many bands cross near an edge, as in a supercell."}, "notes": ["Each mass is that of one parabolic band with as many electrons and the same conductivity or Seebeck coefficient.", "The values without an axis are for grains of all orientations side by side.", "While one sign of carrier conducts, the coefficient depends on how the relaxation time changes with energy, and not on its length. The second set of values has scattering in proportion to the density of states, which in doped crystals missed measurements by more, nearly always falling short, and sometimes had the wrong sign.", "Doping only moves the Fermi level in the static crystal's bands, which is crude at 10²¹ per cm³. Phonon drag and polarons are left out, and whether the crystal can be so doped or so heated isn't calculated.", "The remaining notes are on the crystal's structure and ground state.", "The gap in r²SCAN is typically 20 to 30% too narrow, by our tests.", "With spin–orbit coupling a gap in r²SCAN is usually too narrow, so it needn't be nearer the real one than the gap without."], "caution": "Some of these results are doubtful; see the notes after them.", "structure": {"cell": {"a": 9.508, "c": 5.516}, "sites": [["K", "3f", 0.408, 0, 0], ["K", "3g", 0.7372, 0, 0.5], ["Re", "1a", 0, 0, 0], ["Re", "2d", "1/3", "2/3", 0.5], ["H", "3f", 0.8241, 0, 0], ["H", "6i", 0.1271, 0, 0.2155], ["H", "6k", 0.1435, 0.51, 0.5], ["H", "12l", 0.2228, 0.6909, 0.2786]], "relaxed_in": "r²SCAN", "starting_structure": "a measured one from the Crystallography Open Database"}, "values": {"net_doping_per_cm3": [1e+18, 1e+19, 1e+20, 1e+21], "seebeck_coefficient_microvolt_per_K": {"300 K": [-768, -569, -370, -170], "600 K": [-807, -608, -410, -208], "900 K": [-824, -625, -427, -225]}, "seebeck_coefficient_with_scattering_by_density_of_states_microvolt_per_K": {"300 K": [-763, -565, -367, -169], "600 K": [-816, -617, -419, -220], "900 K": [-841, -643, -444, -245]}, "seebeck_coefficient_by_axis_microvolt_per_K": {"a": {"300 K": [-771, -573, -374, -174], "600 K": [-810, -611, -412, -210], "900 K": [-824, -626, -427, -225]}, "c": {"300 K": [-762, -563, -364, -162], "600 K": [-802, -604, -405, -204], "900 K": [-823, -624, -426, -225]}}, "conductivity_over_relaxation_time_1e18_per_ohm_m_s": {"300 K": [0.007, 0.07, 0.7, 6.9], "600 K": [0.0062, 0.062, 0.61, 5.9], "900 K": [0.0054, 0.054, 0.53, 5.1]}, "conductivity_over_relaxation_time_by_axis_1e18_per_ohm_m_s": {"a": {"300 K": [0.0065, 0.065, 0.65, 6.5], "600 K": [0.0059, 0.059, 0.59, 5.7], "900 K": [0.0052, 0.051, 0.51, 5.0]}, "c": {"300 K": [0.0081, 0.081, 0.81, 7.8], "600 K": [0.0067, 0.067, 0.67, 6.4], "900 K": [0.0058, 0.058, 0.57, 5.5]}}, "fermi_level_above_the_conduction_band_bottom_eV": {"300 K": [-0.17, -0.11, -0.05, 0.02], "600 K": [-0.39, -0.27, -0.15, -0.02], "900 K": [-0.62, -0.44, -0.26, -0.07]}, "conductivity_mass_in_electron_masses": {"300 K": [4.0, 4.0, 4.0, 4.1], "600 K": [4.6, 4.6, 4.6, 4.7], "900 K": [5.3, 5.3, 5.3, 5.5]}, "seebeck_mass_in_electron_masses": {"300 K": [8.4, 8.3, 8.3, 7.3], "600 K": [5.7, 5.7, 5.6, 5.1], "900 K": [4.3, 4.3, 4.3, 4.0]}, "highest_power_factor_over_relaxation_time_1e10_W_per_m_K2_s": {"300 K": 20, "600 K": 26, "900 K": 26}, "doping_at_that_power_factor_per_cm3": {"300 K": 9e+20, "600 K": 1e+21, "900 K": 1e+21}, "seebeck_coefficient_at_that_power_factor_microvolt_per_K": {"300 K": -180, "600 K": -208, "900 K": -225}, "gap_of_these_bands_eV": 6.32}, "ground_state": {"method": "r²SCAN", "program": "dft", "energy_above_hull_meV_per_atom": 0, "magnetic_order": "none"}, "notes_on_the_results": {"notes": ["The bands are r²SCAN's, corrected by a fit to HSE06's own levels at 34 k-points. Near the edges the fit misses a point that is left out of it by about 4 meV, on average.", "The bands have a gap of 6.32 eV, against a gap of 5.56 eV in r²SCAN with spin–orbit coupling.", "Within 0.3 eV of their bottom, the conduction bands have minima at K (one valley, in one spin–orbit branch), at K (2 valleys, shared by 3 bands of one spin), at Γ (one valley, 0.01 eV higher), at K (2 valleys, 0.05 eV higher) and further off at other points. Valleys with a barrier of under 15 meV between them count as one. Where the coupling parts the spins, a valley that is named for a point may lie beside it. Where two bands cross, the interpolation can make the crossing look like a valley.", "The sums count the calculated bands' states within 1.2 eV of the band edges, with BoltzTraP2's limit on the Fermi function's argument (fd._FD_XMAX) set to 60. For the second set, our script finds the mean squared velocity at each energy in bins of 0.005 meV, on up to eight randomly shifted k-meshes.", "BoltzTraP2 interpolated the bands from 143 k-points that symmetry leaves distinct, and misses further points near the edges by about 1 meV. The crystal's lattice planes lie up to 8.2 Å apart, so each k-point near a band edge was put on a line of 16 across the zone, at right angles to those planes. As a check, the sums were repeated with lines of half as many, with other random shifts. That changes the given tables of Seebeck coefficients and conductivities by 1% or less, with a coefficient's size taken as at least 86 μV/K and at most 500.", "The highest power factor is sought among the dopings of 10¹⁷ to 10²¹ per cm³ that give the coefficient the carriers' own sign, and leave the Fermi level within 0.5 eV of the gap. At 600 and 900 K it is still rising at one of those limits."]}, "run_times": {"this_property": ["r²SCAN+SOC single point with band energies, 4 runs (36 atoms, 36 k-points): from 15 s (bands at 4 k-points) to 62 s (bands at 66 k-points) on 16 vCPUs (AMD EPYC), summing to 2.1 min.", "Gaussian-process model of a hybrid's correction to the bands, 3 runs: 1 to 2 s each on 4 vCPUs (Intel Xeon), summing to 4 s.", "HSE06+SOC single point with band energies, 2 runs (36 atoms, 12 k-points, light settings): 3.7 min (bands at 12 k-points) and 4.5 min (bands at 18 k-points) on 32 vCPUs (AMD EPYC).", "r²SCAN+SOC single point with band energies (36 atoms, 36 k-points, bands at 107 k-points): 8.1 min on 16 vCPUs (Intel Xeon).", "BoltzTraP2, band interpolation and Boltzmann transport, 2 runs (36 atoms, 42 bands): 58 s (65 irreducible k-points) and 72 s (143 irreducible k-points) on 4 vCPUs (AMD EPYC).", "BoltzTraP2, band interpolation and search for valleys (36 atoms, 42 bands, 42 irreducible k-points): 4 s on 4 vCPUs (AMD EPYC).", "Together these used 7.2 vCPU-hours."]}}